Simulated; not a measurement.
{"series": "Permittivity and gap: perovskite SrTiO₃ with 2 Na for Sr in 8 formula units, made neutral, with its cations in a quasi-random order, stress-free", "what_changes": "what makes it neutral", "about": "These values are gathered from the members' own records, and the series may have further members that aren't given here. A pair of members is compared in the methods that have both. The methods disagree on it if two put it in opposite orders, each by more than any stated margin, and it's otherwise too close to tell if one is within that margin. Signs are counted likewise. A percentage is null where the mean size is within the margin. Agreement between methods doesn't show that they're right.", "quantities": [{"quantity": "1000 over the mean static permittivity", "methods_and_checks": ["DFT in VASP at 0 K, in small ordered cells, from structures that the learned potential PET-MAD proposed. Each functional has its own relaxations. A ferroelectric cell's permittivity is that of one frozen domain. So a dopant or strain that makes it more polar can lower it here, and yet raise it at room temperature, by bringing the Curie point nearer. No such permittivity has a check against measurements. Of the checks against measurements that bear on such cells, r²SCAN+rVV10 passed 2 and missed 3, as the members' records say. It missed the check of changes with doping and alloying. A doped cell is one arrangement in one shape of cell, either of which can decide the sign of a change. Undoped SrTiO₃ is slightly ferroelectric here in r²SCAN+rVV10 and PBEsol, but not in the LDA, so a change that undoes this can raise its permittivity. The real crystal isn't polar even when cold, because of its ions' quantum motion, which is left out here."], "members": [{"member": "2 Nb for Ti", "note": "As the cell repeats, its added Na and Nb atoms form endless rows of sites under 4 Å apart. By formal charges, its ions' shifts give a polarisation in µC/cm² of 15.5 in r²SCAN+rVV10, 16.6 in PBEsol and 12.7 in the LDA. Its own record lists a doubt.", "r²SCAN+rVV10": 5.5, "PBEsol": 5.7, "LDA": 6.0}, {"member": "2 Ta for Ti", "note": "As the cell repeats, its added Na and Ta atoms form endless rows of sites under 4 Å apart. By formal charges, its ions' shifts give a polarisation in µC/cm² of 14.1 in r²SCAN+rVV10, 15.1 in PBEsol and 12.1 in the LDA. Its own record lists a doubt.", "r²SCAN+rVV10": 9.4, "PBEsol": 9.4, "LDA": 8.6}], "agreement": {"margin": 0.3, "all methods": {"on_each_member's_sign": {"agree": 2, "disagree": 0}, "on_each_pair's_order": {"agree": 1, "disagree": 0}}, "PBEsol against r²SCAN+rVV10": {"on_each_member's_sign": {"agree": 2, "disagree": 0}, "on_each_pair's_order": {"agree": 1, "disagree": 0}, "mean_difference": 0.1, "mean_absolute_difference_as_percent_of_the_mean_size": 1.3, "mean_absolute_difference_in_changes_between_members_as_percent_of_their_mean_size": 5.1}, "LDA against r²SCAN+rVV10": {"on_each_member's_sign": {"agree": 2, "disagree": 0}, "on_each_pair's_order": {"agree": 1, "disagree": 0}, "mean_difference": -0.15, "mean_absolute_difference_as_percent_of_the_mean_size": 8.7, "mean_absolute_difference_in_changes_between_members_as_percent_of_their_mean_size": 33.3}}}, {"quantity": "the permittivity between fields of ±1 MV/cm along the most polarisable axis", "methods_and_checks": ["DFT in VASP at 0 K, in small ordered cells, from structures that the learned potential PET-MAD proposed. Each functional has its own relaxations. Of the checks against measurements that bear on such cells, r²SCAN+rVV10 passed none and missed 1, as the members' records say. A doped cell is one arrangement in one shape of cell, either of which can decide the sign of a change."], "members": [{"member": "2 Nb for Ti", "note": "As the cell repeats, its added Na and Nb atoms form endless rows of sites under 4 Å apart. The field switches it in every functional. Its own record lists a doubt.", "r²SCAN+rVV10": 229.0, "PBEsol": 240.0, "LDA": 228.0}, {"member": "2 Ta for Ti", "note": "As the cell repeats, its added Na and Ta atoms form endless rows of sites under 4 Å apart. The field switches it in PBEsol. Its own record lists a doubt.", "r²SCAN+rVV10": 187.0, "PBEsol": 200.0, "LDA": 179.0}], "agreement": {"margin": 6.8, "all methods": {"on_each_member's_sign": {"agree": 2, "disagree": 0}, "on_each_pair's_order": {"agree": 1, "disagree": 0}}, "PBEsol against r²SCAN+rVV10": {"on_each_member's_sign": {"agree": 2, "disagree": 0}, "on_each_pair's_order": {"agree": 1, "disagree": 0}, "mean_difference": 12.0, "mean_absolute_difference_as_percent_of_the_mean_size": 5.8, "mean_absolute_difference_in_changes_between_members_as_percent_of_their_mean_size": 4.8}, "LDA against r²SCAN+rVV10": {"on_each_member's_sign": {"agree": 2, "disagree": 0}, "on_each_pair's_order": {"agree": 1, "disagree": 0}, "mean_difference": -4.5, "mean_absolute_difference_as_percent_of_the_mean_size": 2.2, "mean_absolute_difference_in_changes_between_members_as_percent_of_their_mean_size": 16.7}}}, {"quantity": "the gap, in eV", "methods_and_checks": ["DFT in VASP at 0 K, in small ordered cells, from structures that the learned potential PET-MAD proposed. Each functional has its own relaxations, but for the hybrids and any G₀W₀, which are on the r²SCAN+rVV10 structures. Of the checks against measurements that bear on such cells, HSE06 passed 1 and missed none, as the members' records say. A doped cell is one arrangement in one shape of cell, either of which can decide the sign of a change."], "members": [{"member": "2 Nb for Ti", "note": "As the cell repeats, its added Na and Nb atoms form endless rows of sites under 4 Å apart. Its own record lists a doubt.", "r²SCAN+rVV10": 2.41, "PBEsol": 2.05, "LDA": 1.99, "HSE06": 3.45, "dielectric-dependent hybrid": 3.49}, {"member": "2 Ta for Ti", "note": "As the cell repeats, its added Na and Ta atoms form endless rows of sites under 4 Å apart. Its own record lists a doubt.", "r²SCAN+rVV10": 2.54, "PBEsol": 2.16, "LDA": 2.1, "HSE06": 3.65, "dielectric-dependent hybrid": 3.7}], "agreement": {"margin": 0.02, "all methods": {"on_each_member's_sign": {"agree": 2, "disagree": 0}, "on_each_pair's_order": {"agree": 1, "disagree": 0}}, "PBEsol against r²SCAN+rVV10": {"on_each_member's_sign": {"agree": 2, "disagree": 0}, "on_each_pair's_order": {"agree": 1, "disagree": 0}, "mean_difference": -0.37, "mean_absolute_difference_as_percent_of_the_mean_size": 14.9, "mean_absolute_difference_in_changes_between_members_as_percent_of_their_mean_size": 15.4}, "LDA against r²SCAN+rVV10": {"on_each_member's_sign": {"agree": 2, "disagree": 0}, "on_each_pair's_order": {"agree": 1, "disagree": 0}, "mean_difference": -0.43, "mean_absolute_difference_as_percent_of_the_mean_size": 17.4, "mean_absolute_difference_in_changes_between_members_as_percent_of_their_mean_size": 15.4}, "HSE06 against r²SCAN+rVV10": {"on_each_member's_sign": {"agree": 2, "disagree": 0}, "on_each_pair's_order": {"agree": 1, "disagree": 0}, "mean_difference": 1.07, "mean_absolute_difference_as_percent_of_the_mean_size": 43.4, "mean_absolute_difference_in_changes_between_members_as_percent_of_their_mean_size": 53.8}, "dielectric-dependent hybrid against r²SCAN+rVV10": {"on_each_member's_sign": {"agree": 2, "disagree": 0}, "on_each_pair's_order": {"agree": 1, "disagree": 0}, "mean_difference": 1.12, "mean_absolute_difference_as_percent_of_the_mean_size": 45.3, "mean_absolute_difference_in_changes_between_members_as_percent_of_their_mean_size": 61.5}}}]}